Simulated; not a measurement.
{"formula": "Y4CSe3", "space_group": "Cmmm", "property": "relaxed structure and formation energy", "method": {"name": "r²SCAN", "program": "dft", "known_error": "On compounds other than oxides and halides in our tests, it missed measured formation enthalpies by 0.06 eV per atom and volumes by 1.6% on average. Its competing phases and elements may have used any of our builds. Put on one zero, their energies agreed within 0.13 meV per atom in nine of ten, but about one magnetic run in fifty ended in another state."}, "notes": ["A learned potential took the relaxation's first steps, and DFT finished it. No distortion of lower symmetry was looked for, except any that an order of spins or orbitals brings, so the crystal may be unstable against one.", "The hull is built from a list of measured and predicted phases of these elements, in the same method. Most of those were relaxed by a learned potential and then loosely by DFT, which in a few left the potential's cell as it was.", "In our tests the cohesive energies of 22 transition metals missed by 0.4 eV per atom on average, and a compound carries its elements' errors in proportion.", "The states at the Fermi level are averaged over about 0.1 eV.", "A label such as Y1 counts that element's sites, in the structure's order.", "The formation energy is relative to hcp Y (ferromagnetic in r²SCAN, unlike the real metal; the moments lower that metal by about 40 meV per Y atom), graphite and trigonal Se.", "Our list of phases has no other structure of this formula, so none was compared."], "structure": {"cell": {"a": 8.076, "b": 11.277, "c": 3.904}, "sites": [["Y", "4g", 0.2891, 0, 0], ["Y", "4j", 0, 0.2771, 0.5], ["C", "2c", 0.5, 0, 0.5], ["Se", "2d", 0, 0, 0.5], ["Se", "4e", 0.25, 0.25, 0]], "relaxed_in": "r²SCAN", "before_relaxation": {"source": "a calculated one from the Alexandria database", "space_group": "Cmmm", "cell": {"a": 8.114, "b": 11.317, "c": 3.91}, "sites": [["Y", "4g", 0.2892, 0, 0], ["Y", "4j", 0, 0.2772, 0.5], ["C", "2c", 0.5, 0, 0.5], ["Se", "2d", 0, 0, 0.5], ["Se", "4e", 0.25, 0.25, 0]]}}, "values": {"formation_energy_eV_per_atom": -1.737, "energy_above_hull_meV_per_atom": 12, "cohesive_energy_eV_per_atom": 5.7, "band_gap_eV": 0.0, "states_at_fermi_level_per_eV_per_atom": 0.29, "unenhanced_sommerfeld_coefficient_mJ_per_K2_per_mol_of_atoms": 0.68, "density_g_per_cm3": 5.65, "volume_Å3_per_atom": 22.22, "magnetic_order": "none", "dimensions_of_bonding": 3, "is_polar": false, "nearest_neighbours_Å": {"Y–C": 2.51, "Y–Se": 2.82}, "neighbours": {"Y1": "2 C at 2.59 Å, 4 Se (2 at 2.84 and 2 at 3.04 Å) and 5 Y (1 at 3.41 and 4 at 3.61 Å) [YC₂Se₄ octahedron, angles 80 to 98°]", "Y2": "1 C at 2.51 Å, 5 Se (4 at 2.82 and 1 at 3.12 Å) and 4 Y at 3.61 Å [YCSe₅ octahedron, uneven bonds, angles 84 to 96°]", "C": "6 Y (2 at 2.51 and 4 at 2.59 Å)", "Se1": "6 Y (4 at 3.04 and 2 at 3.12 Å)", "Se2": "6 Y (4 at 2.82 and 2 at 2.84 Å)"}, "lowest_mixture_of_other_formulas": [{"formula": "Y6CSe5", "space_group": "C2/m", "share_of_atoms": 0.5, "formation_energy_eV_per_atom": -1.849, "structure_is_by_analogy": true}, {"formula": "Y3CSe2", "space_group": "Fddd", "share_of_atoms": 0.5, "formation_energy_eV_per_atom": -1.649, "structure_is_by_analogy": true}], "energy_above_that_mixture_meV_per_atom": 12}, "notes_on_the_results": {"notes": ["Through its 2 C and 4 Se, Y1 shares edges with 12 Y, and corners with 6 Y (Y–C/Se–Y 180°). Through its 1 C and 5 Se, Y2 shares edges with 12 Y, and corners with 6 Y (Y–C/Se–Y 180°).", "The relaxed crystal is itself among the listed phases, one from Alexandria.", "No lower state came from starting with parallel spins.", "Its electrons could fill whole bands, but these overlap the next by at least 1.80 eV."]}, "run_times": {"relaxation_and_ground_state": ["The learned potential PET-MAD, first guess at the structure, which DFT may not use (8 atoms): 11 s on 4 vCPUs (AMD EPYC).", "r²SCAN single point, 5 runs (8 atoms): from 7 s (225 k-points, light settings) to 17 s (528 k-points) on 4 vCPUs (AMD EPYC), summing to 67 s.", "r²SCAN relaxation (8 atoms, 240 k-points, 5 steps): 9 s on 16 vCPUs (AMD EPYC).", "r²SCAN single point with band energies (8 atoms, 250 k-points, bands at 221 k-points): 9 s on 16 vCPUs (AMD EPYC).", "Together these used 10 vCPU-minutes."]}}